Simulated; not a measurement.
{"formula": "Pr3Ga3Ge2O10S3", "space_group": "P-62c", "property": "relaxed structure and ground state", "method": {"name": "MS2", "program": "VASP 6.6.1", "in_general": "The crystal is relaxed with density functional theory in VASP, a plane-wave PAW code, using MS2, a meta-GGA functional, with spin. DFT starts from a learned potential's guess (PET-MAD or PET-OMat) where that lies near the starting structure, and from the starting structure too where the guess goes far. A few collinear magnetic orders are tried wherever a moment survives, and the relaxation keeps the starting symmetry unless such an order lowers it. All this is at 0 K, for perfectly ordered crystals, without zero-point energy, spin–orbit coupling, a Hubbard U or long-range dispersion forces. VASP gives the energies, forces and stresses, and our own optimiser moves the atoms and the cell, with the stress corrected for the finite cutoff. In our tests, runs on one structure settled in states up to 0.17 eV per atom apart, and volumes were up to 8% too small.", "caveats": ["Holding 4f in the core can leave false steps in formation energy against La and Lu, which keep it in the valence. We haven't measured them in MS2. A frozen 4f shell overstates the lanthanides' contraction. In our r²SCAN tests against measured cells, insulators' volumes were typically 2% too large with Pr or Nd and 1 to 2% too small with Dy to Tm, against 0.5% too large with Y, La or Lu.", "Pr's filled 4f level can really lie above the anions' bands, and narrow the gap greatly. Pr₂O₃'s measured optical gap is 3.9 eV (quoted by Boust et al., arXiv:2110.00400), while in our test HSE06 gave 5.3 with that shell frozen.", "The starting structure is from Yan et al., Dalton Transactions, 2025, doi:10.1039/d5dt01100k, with one misprinted coordinate corrected.", "Our PAW files hold the 4f electrons of Pr in the core, as those of a trivalent ion, so its 4f moments and levels are left out unless a method treats that shell by name."]}, "notes": ["Pr is calculated as trivalent, with its 4f electrons held in the core, so their moment and levels are left out."], "values": {"volume_Å3_per_atom": 15.49, "density_g_per_cm3": 5.27, "formation_energy_eV_per_atom": -2.202, "band_gap_eV": 3.54, "magnetic_order_without_4f_moments": "none"}, "structure": {"cell": {"a": 10.089, "c": 7.381}, "sites": [["Pr", "6h", 0.0307, 0.3854, 0.25], ["Ga", "6g", 0.81, 0, 0], ["Ge", "4f", "1/3", "2/3", 0.0073], ["O", "2c", "1/3", "2/3", 0.25], ["O", "6g", 0.1786, 0, 0], ["O", "12i", 0.1586, 0.5032, 0.5366], ["S", "6h", 0.0201, 0.692, 0.25]], "relaxed_in": "MS2", "starting_structure": "a measured one, from a paper's table", "before_relaxation": {"space_group": "P-62c", "cell": {"a": 10.092, "c": 7.425}, "sites": [["Pr", "6h", 0.0239, 0.3814, 0.25], ["Ga", "6g", 0.8094, 0, 0], ["Ge", "4f", "1/3", "2/3", 0.0114], ["O", "2c", "1/3", "2/3", 0.25], ["O", "6g", 0.1764, 0, 0], ["O", "12i", 0.16, 0.5033, 0.5342], ["S", "6h", 0.0163, 0.6903, 0.25]]}}, "notes_on_the_results": {"notes": ["Relaxed Pr₃Ga₃Ge₂O₁₀S₃: space group P-62c, 42 atoms in the primitive cell, 15.49 Å³ per atom, 5.27 g/cm³", "Neighbours: Pr has 7 O at 2.35 to 2.95 Å and 2 S at 3.13 and 3.15 Å [1 more S at 3.88 Å]. Ga has 2 O at 1.86 Å (114° apart) and 2 S at 2.26 Å [GaO₂S₂ tetrahedron, angles 104 to 114°]. Ge has 4 O (3 at 1.74 and 1 at 1.79 Å) [GeO₄, with angles of 101 and 117°]. O1 has 2 Ge at 1.79 Å (180° apart) and 3 Pr at 2.95 Å. O2 has 2 Ga at 1.86 Å (126° apart) and 2 Pr at 2.69 Å. O3 has 1 Ge at 1.74 Å and 2 Pr at 2.35 and 2.45 Å. S has 2 Ga at 2.26 Å (110° apart) and 2 Pr at 3.13 and 3.15 Å. The shortest Ga–Ga distance is 3.32 Å, Pr–Ge 3.45 Å, Ge–Ge 3.58 Å, Pr–Ga 3.61 Å and Pr–Pr 3.73 Å.", "Formation energy: −2.202 eV per atom, from double hcp Pr (space group P6_3/mmc), α-Ga (space group Cmce), Ge (space group Fd-3m), O₂ molecules and orthorhombic S₈ (space group Fddd).", "Holding 4f in the core can leave false steps in formation energy against La and Lu, which keep it in the valence. We haven't measured them in MS2. A frozen 4f shell overstates the lanthanides' contraction. In our r²SCAN tests against measured cells, insulators' volumes were typically 2% too large with Pr or Nd and 1 to 2% too small with Dy to Tm, against 0.5% too large with Y, La or Lu. Pr's filled 4f level can really lie above the anions' bands, and narrow the gap greatly. Pr₂O₃'s measured optical gap is 3.9 eV (quoted by Boust et al., arXiv:2110.00400), while in our test HSE06 gave 5.3 with that shell frozen.", "Magnetism: no moments survive from a start with parallel spins. Pr's 4f moment is left out, since its 4f electrons are held in the core.", "Band gap (MS2): 3.54 eV. Whether it is direct is left open, since the calculated cell is nearly 2 copies of a smaller one, whose bands it folds together."]}, "run_times": {"this_calculation": ["The learned potential PET-OMat, first guess at the structure, which DFT may not use (42 atoms): 14 s on 4 vCPUs (AMD EPYC).", "VASP, MS2 single point, 2 runs (42 atoms): 10 min (12 k-points, spin-polarised, light settings) and 11 min (36 k-points) on 16 vCPUs (AMD EPYC).", "The learned potential PET-OMat, finite-difference Hessian to precondition DFT's relaxation (42 atoms): 9 s on 4 vCPUs (AMD EPYC).", "VASP, MS2 relaxation (42 atoms, 12 k-points, 4 steps): 26 min on 16 vCPUs (AMD EPYC).", "VASP, MS2 single point with band energies (42 atoms, 3×3×3 k-mesh, bands at 27 k-points): 28 min on 16 vCPUs (AMD EPYC).", "Together these used 20 vCPU-hours."]}}